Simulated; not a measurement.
{"formula": "C11H18N4O2S2", "space_group": "P-1", "property": "relaxed structure and formation energy", "method": {"name": "r²SCAN+rVV10", "program": "dft", "known_error": "On molecular and organic crystals with hydrogen in our tests, none with a Hubbard U, it put 14 formation energies 0.1 eV per atom below their measured enthalpies, and made volumes 5% too small, on average. Its competing phases and elements may have used any of our builds. Put on one zero, their energies agreed within 0.13 meV per atom in nine of ten, but about one magnetic run in fifty ended in another state."}, "notes": ["The hull is built from a list of measured and predicted phases of these elements, in the same method. Most of those were relaxed by a learned potential and then loosely by DFT, which in a few left the potential's cell as it was.", "The formation energy leaves out zero-point energy, which matters with so much hydrogen.", "The cohesive energy is relative to free atoms, and not to free molecules.", "An organic compound can lie far above the hull and still keep, since its bonds change only over high barriers.", "The groups are judged by their atoms' distances, and leave out bonds to metals.", "A label such as C1 counts that element's sites, in the structure's order.", "The formation energy is relative to graphite, H₂ molecules, O₂ molecules, N₂ molecules and orthorhombic S₈.", "Our list of phases has no other structure of this formula, so none was compared.", "In a crystal of molecules, the gap in r²SCAN+rVV10 was typically 35 to 45% narrower than by G₀W₀ in our tests."], "values": {"formation_energy_eV_per_atom": -0.092, "energy_above_hull_meV_per_atom": 284, "cohesive_energy_eV_per_atom": 4.36, "band_gap_eV": 2.67, "gap_is_direct": false, "least_direct_gap_eV": 2.7, "density_g_per_cm3": 1.55, "volume_Å3_per_atom": 8.75, "magnetic_order": "none", "covalent_groups_of_non_metals_per_formula_unit": {"C11H18N4O2S2": 1}, "dimensions_of_bonding": 0, "is_polar": false, "nearest_neighbours_Å": {"C–H": 1.09, "O–N": 1.26, "C–N": 1.35, "C–S": 1.81}, "neighbours": {"C1, C4, C5 and C9": "2 H at 1.09 to 1.11 Å (106 to 110° apart), 1 N at 1.46 to 1.48 Å and 1 C at 1.50 to 1.53 Å (N–C–C 101 to 114°)", "C2": "2 N at 1.35 and 1.36 Å and 1 C at 1.40 Å", "C3": "1 N at 1.37 Å and 2 C at 1.40 and 1.50 Å", "C6": "3 H (2 at 1.09 and 1 at 1.10 Å) and 1 N at 1.46 Å", "C7 and C11": "2 H at 1.09 Å (108 to 109° apart), 1 C at 1.52 Å and 1 S at 1.81 to 1.83 Å (C–C–S 109 to 110°)", "C8": "1 H at 1.09 Å, 1 C at 1.53 Å and 2 S at 1.81 and 1.83 Å", "C10": "2 H at 1.09 and 1.11 Å (108° apart) and 2 N at 1.44 and 1.45 Å (N–C–N 108°)", "H1, H2, H3, H4, H5, H6, H7, H8, H9, H10, H11, H12, H13, H14, H15, H16, H17 and H18": "1 C at 1.09 to 1.11 Å", "O1 and O2": "1 N at 1.26 Å", "N1 and N2": "3 C at 1.36 to 1.48 Å", "N3": "3 C (1 at 1.35, 1 at 1.44 and 1 at 1.46 Å)", "N4": "2 O at 1.26 Å and 1 C at 1.37 Å", "S1 and S2": "2 C at 1.81 to 1.83 Å (93 to 98° apart)"}, "lowest_mixture_of_other_formulas": [{"formula": "(NH4)2S", "space_group": "Fm-3m", "share_of_atoms": 0.471, "formation_energy_eV_per_atom": -0.377, "structure_is_from": "OQMD"}, {"formula": "C", "share_of_atoms": 0.288}, {"formula": "(NH4)2CO3·H2O", "space_group": "Pnma", "share_of_atoms": 0.153, "formation_energy_eV_per_atom": -0.855, "structure_is_from": "OQMD"}, {"formula": "H2O", "space_group": "R-3", "share_of_atoms": 0.054, "formation_energy_eV_per_atom": -1.067, "structure_is_from": "the Materials Project"}, {"formula": "(NH4)2S5", "space_group": "P2_1/c", "share_of_atoms": 0.034, "formation_energy_eV_per_atom": -0.3, "structure_is_from": "the Materials Project"}], "energy_above_that_mixture_meV_per_atom": 284}, "structure": {"cell": {"a": 7.933, "b": 9.023, "c": 9.999, "alpha": 81.01, "beta": 82.85, "gamma": 66.6}, "sites": [["C", "2i", 0.0021, 0.1024, 0.2922], ["C", "2i", 0.0203, 0.2212, 0.0478], ["C", "2i", 0.0745, 0.8408, 0.8452], ["C", "2i", 0.1293, 0.3337, 0.8501], ["C", "2i", 0.2101, 0.5968, 0.1127], ["C", "2i", 0.2571, 0.0486, 0.4222], ["C", "2i", 0.2632, 0.4187, 0.4269], ["C", "2i", 0.284, 0.64, 0.2287], ["C", "2i", 0.2879, 0.236, 0.9392], ["C", "2i", 0.2857, 0.108, 0.1825], ["C", "2i", 0.4705, 0.3652, 0.3976], ["H", "2i", 0.0373, 0.9698, 0.3136], ["H", "2i", 0.1032, 0.8423, 0.6287], ["H", "2i", 0.0909, 0.4654, 0.8459], ["H", "2i", 0.1575, 0.3006, 0.7474], ["H", "2i", 0.1679, 0.0825, 0.5137], ["H", "2i", 0.2079, 0.4748, 0.1392], ["H", "2i", 0.2044, 0.3631, 0.3659], ["H", "2i", 0.2288, 0.3872, 0.5337], ["H", "2i", 0.3037, 0.5942, 0.0227], ["H", "2i", 0.2852, 0.7614, 0.2019], ["H", "2i", 0.3007, 0.9165, 0.4204], ["H", "2i", 0.3347, 0.9795, 0.1635], ["H", "2i", 0.3696, 0.118, 0.9035], ["H", "2i", 0.3776, 0.2984, 0.9498], ["H", "2i", 0.3794, 0.0742, 0.4268], ["H", "2i", 0.4059, 0.1349, 0.1925], ["H", "2i", 0.4635, 0.6264, 0.5161], ["H", "2i", 0.4671, 0.7595, 0.6279], ["O", "2i", 0.2774, 0.9539, 0.76], ["O", "2i", 0.2805, 0.8628, 0.976], ["N", "2i", 0.0242, 0.7091, 0.0805], ["N", "2i", 0.1613, 0.1417, 0.3026], ["N", "2i", 0.1897, 0.2119, 0.0684], ["N", "2i", 0.2164, 0.8845, 0.8624], ["S", "2i", 0.1567, 0.6381, 0.3915], ["S", "2i", 0.4792, 0.5044, 0.7478]], "relaxed_in": "r²SCAN+rVV10", "before_relaxation": {"source": "a measured one from the Crystallography Open Database", "space_group": "P-1", "cell": {"a": 8.033, "b": 9.352, "c": 10.111, "alpha": 80.46, "beta": 83.5, "gamma": 68.04}, "sites": [["C", "2i", 0.0078, 0.1034, 0.2887], ["C", "2i", 0.0246, 0.2204, 0.0453], ["C", "2i", 0.0705, 0.8375, 0.8472], ["C", "2i", 0.1325, 0.3324, 0.8507], ["C", "2i", 0.2024, 0.596, 0.1111], ["C", "2i", 0.2634, 0.0458, 0.4163], ["C", "2i", 0.2657, 0.4226, 0.4285], ["C", "2i", 0.2815, 0.6343, 0.2253], ["C", "2i", 0.2874, 0.2345, 0.9369], ["C", "2i", 0.2876, 0.0997, 0.177], ["C", "2i", 0.4624, 0.3699, 0.3895], ["H", "2i", 0.0364, 0.9919, 0.3074], ["H", "2i", 0.0811, 0.8484, 0.643], ["H", "2i", 0.1106, 0.4422, 0.8466], ["H", "2i", 0.1554, 0.305, 0.7602], ["H", "2i", 0.1876, 0.077, 0.4949], ["H", "2i", 0.198, 0.4926, 0.1354], ["H", "2i", 0.2095, 0.3711, 0.3821], ["H", "2i", 0.2483, 0.3941, 0.5244], ["H", "2i", 0.2818, 0.5943, 0.0312], ["H", "2i", 0.286, 0.7386, 0.1995], ["H", "2i", 0.2903, 0.9372, 0.4137], ["H", "2i", 0.3154, 0.9923, 0.165], ["H", "2i", 0.3595, 0.1393, 0.9003], ["H", "2i", 0.3635, 0.2914, 0.9466], ["H", "2i", 0.3731, 0.0636, 0.4189], ["H", "2i", 0.3993, 0.1141, 0.1851], ["H", "2i", 0.4723, 0.6319, 0.5349], ["H", "2i", 0.4967, 0.735, 0.6334], ["O", "2i", 0.2792, 0.9399, 0.7616], ["O", "2i", 0.2809, 0.8519, 0.9756], ["N", "2i", 0.0219, 0.7061, 0.0797], ["N", "2i", 0.1705, 0.1366, 0.2962], ["N", "2i", 0.1948, 0.2028, 0.0637], ["N", "2i", 0.2155, 0.875, 0.8635], ["S", "2i", 0.1609, 0.6303, 0.3865], ["S", "2i", 0.4901, 0.5028, 0.7522]]}}, "measured": ["Measured at an unlisted temperature: a = 8.033 Å, b = 9.352 Å, c = 10.111 Å, α = 80.46°, β = 83.50° and γ = 68.04° (Tian et al., Acta Crystallographica E, 2010; COD 2228156). The relaxed volume is 6.7% smaller. In the measured cell, the relaxed fractional coordinates put every atom but H within 0.13 Å of its measured place, and every H within 0.27 Å. A measured place of H is often rough, above all where it was found with X-rays, which hardly see H and put it too near the atom that it is bonded to."], "notes_on_the_results": {"notes": ["DFT reaches this structure both by itself and after a learned potential has taken the relaxation's first steps. No distortion of lower symmetry was looked for, except any that an order of spins or orbitals brings, so the crystal may be unstable against one.", "Its volume ends 7% smaller than in the measured structure from which it began. The calculation leaves out thermal and zero-point expansion.", "The strongest bonds, judged by their lengths, form separate C₁₁H₁₈O₂N₄S₂ groups, and the shortest contact between those is H–H at 2.13 Å. Between atoms other than H it is O–N at 3.20 Å.", "No moments survive from a start with parallel spins.", "The band gap is indirect, from the zone-boundary point k = (0, 0, 0.5) to a point near k = (0.25, 0.42, −0.07). The least direct gap lies at a point near k = (0.09, 0.2, 0.44). Here k is in the reciprocal axes of the conventional cell."]}, "run_times": {"relaxation_and_ground_state": ["The learned potential PET-MAD, first guess at the structure, which DFT may not use (74 atoms): 40 s on 4 vCPUs (AMD EPYC).", "r²SCAN+rVV10 single point, 2 runs (74 atoms, 18 k-points, spin-polarised): 13 to 18 s each on 16 vCPUs (AMD EPYC).", "r²SCAN+rVV10 relaxation, 4 runs (74 atoms): from 16 s (18 k-points, 2 steps) to 38 s (18 k-points, 17 steps) on 16 vCPUs (AMD EPYC), summing to 1.9 min.", "r²SCAN+rVV10 single point with band energies, 3 runs (74 atoms, 18 k-points): from 25 s (bands at 53 k-points) to 38 s (bands at 15 k-points) on 16 vCPUs, summing to 92 s.", "Together these used 66 vCPU-minutes."]}}